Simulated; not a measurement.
{"step": "Al(C2H5)2I* → Al(C2H5)2* + I*", "face": "θ-CuAl₂(101)", "about": "Part of a network of reactions for the thermal atomic layer deposition of CuAl2 on itself. The slab was cut from the crystal at rev-vdW-DF2's lattice (a = 6.044, c = 4.870 Å), and is 6.3 Å thick, with its lowest 42% of atoms held and Al and Cu outermost. In rev-vdW-DF2 its surface energy is 20% above that of the lowest face that was tried, (001), at chemical potentials midway between those of the film's equilibria with its two neighbouring solids. In rev-vdW-DF2's tests of this slab with Cl, CO and an adatom, a finer k-mesh than the energies' moved an energy of adsorption by up to 0.03 eV (2.5%), a wider cell (where the site was the same) by 0.01 eV (1.1%), and more held layers by 0.11 eV (10.4%), where the percentages are of those energies' mean size. By rev-vdW-DF2's static energies this ending would take up more Al even at the film's Al-poor limit, so a lone fragment here binds to a face that would probably be partly covered. The film is taken to be this form of the crystal, though it may grow in another, or be amorphous.", "method": "Plane-wave PAW DFT in our DFT code. rev-vdW-DF2 made the structures and vibrations, from starts that learned potentials proposed, and r²SCAN+rVV10, optB88-vdW and RPBE are single points on those structures. optB88-vdW is close kin to rev-vdW-DF2, so their agreement shows little, and RPBE has no dispersion, so it binds large fragments too weakly. A star marks what is adsorbed. Each fragment is alone in its cell on a clean face, where a film that grows is crowded and rough. Energies are electronic, with no zero-point energy unless they say so. The slab is Al48Cu24, with its lowest 30 atoms held, in a cell of 1.41 nm² by 25 Å, with a dipole correction. Its k-mesh is 2×2 shifted for structures and 3×3 shifted for energies, which are extrapolated from a Gaussian smearing of 0.2 eV. Each energy had a search for lower electronic states. rev-vdW-DF2's also tested for a magnet, and the other methods have spin only where it found one. Wavenumbers are with the slab held still, so by the reduced mass the stretch of a bond to one of its atoms is too low, by up to about half where that atom is much the lighter. Reactants and products are each at their lowest found, and apart, from runs that aren't among those timed here. Free molecules and solids were relaxed in rev-vdW-DF2 too, in cells and meshes of their own, and each method has one cutoff for them and the slab. Atoms count as bonded within 1.22 times the sum of their covalent radii plus 0.1 Å, and hollows of different stacking aren't told apart.", "search": "The learned potential PET-MAD began 18 scans and 40 guesses with the bonds half made, and refined the lowest, which it also tried at 24 other places. Another learned potential climbed from 32 copies of the lowest tops. A second search began from a low pose of Al(C2H5)2I* that DFT had relaxed, and DFT also tried pulling that apart. DFT tried 3 of the lowest paths, and a lower one may exist. Moves between sites and conformers are taken to be faster than the step. One calculator jumped between all these structures, which is the likely cause of any warning on its trajectory's energy.", "known_errors": ["Against 15 barriers of small molecules on Ru, Rh, Ir and NiAl, derived from measurements (three are those of functionals that match molecular beams, one of them RPBE), the mean absolute error was 0.41 eV (46% of the mean size) in rev-vdW-DF2, 0.50 (55%) in r²SCAN+rVV10, 0.35 (39%) in optB88-vdW and 0.16 (18%) in RPBE. On average rev-vdW-DF2 put the 7 from the gas 0.56 eV (77%) too low, the 5 splittings on the surface 0.29 eV (31%) too low and the 3 recombinations 0.28 eV (22%) too high. In rev-vdW-DF2, 29 differences between them of over 0.2 eV (0.87 on average) were 58% off, and 86% had the right sign. So rev-vdW-DF2 missed our pass mark (0.2 eV and 25%, with differences under 50% off and 85% right in sign). RPBE met it. Trends between faces are barely tested. No measured case had a halogen, a precursor or a large ligand, or was on Mo or a silicide.", "In all 26 whole reactions that were checked against tabulated enthalpies (of metal halides, carbonyls and RuO₄), all four methods put the way from the gaseous precursor to the film too far uphill, by a mean 1.6 to 1.9 eV a molecule (47% to 57% of the mean size). Their spread doesn't show this error, and how it's shared among the steps is unknown.", "A random 162 steps were searched again on PET-MAD alone, about three times as hard and from another seed. In rev-vdW-DF2 its top was over 0.1 eV lower (about 14% of a typical barrier) in 24, and that much higher in 11. Only 10 of the lower ones were converged saddles that lead to the products, and those were at most 0.5 eV lower.", "As a test of the program alone, VASP made r²SCAN+rVV10 single points on the same structures for 1099 steps of smaller fragments without spin. Its barriers differed from our DFT code's by a mean 0.004 eV (0.6% of their mean size), and by at most 0.03."], "outcome": "In DFT a rough band between a minimum of the reactants and one of the products showed no saddle above both, so the top is the highest minimum on it.", "reaction_energy_eV": {"rev-vdW-DF2": 0.09, "r²SCAN+rVV10": 0.11, "optB88-vdW": 0.1, "RPBE": -0.01, "range": "0.12 eV, of values near zero (0.02 eV without RPBE)", "signs": "too near zero to tell"}, "in_rev-vdW-DF2": {"apart": {"Al(C2H5)2I*": "Al to 1 Al and 1 Cu; I to 1 Al and 1 Cu", "Al(C2H5)2*": "Al to 1 Al and 1 Cu", "I*": "I to 1 Al and 1 Cu"}, "along_the_path": {"before": {"eV_against_the_top_on_the_structures_mesh": 0.0, "parting_Al1–I16_Å": 3.4, "bonded": "Al to 1 Al and 1 Cu; I to 1 Al and 1 Cu"}, "top": {"eV_against_the_top_on_the_structures_mesh": 0.0, "parting_Al1–I16_Å": 3.69, "bonded": "Al to 1 Al and 1 Cu; I to 1 Al and 1 Cu"}, "after": {"eV_against_the_top_on_the_structures_mesh": 0.0, "parting_Al1–I16_Å": 3.69, "bonded": "Al to 1 Al and 1 Cu; I to 1 Al and 1 Cu"}}, "at_the_top": {"bonds_to_the_slab_Å": {"Al1–Cu(s)": [2.4], "Al1–Al(s)": [3.13], "I16–Al(s)": [2.65], "I16–Cu(s)": [2.81]}, "own_bonds_Å": {"Al1–C2": 1.99, "C2–C5": 1.54, "Al1–C9": 1.98, "C9–C12": 1.54}, "bader_charge_e": -0.1, "bader_charges_e": {"Al1": 1.99, "C2": -0.66, "C5": 0.02, "C9": -0.66, "C12": 0.03, "I16": -0.6}, "work_function_eV": {"clean": 4.6, "with_it": 4.5}, "d_band_centre_of_the_bonded_atoms_when_clean_eV": -3.3, "largest_move_of_a_slab_atom_Å": 0.17, "wavenumbers_cm-1": "22 25 29 42 45 50 53 70 91 113 116 171 182 221 243 283 522 564 616 637 881 903 918 928 966 972 1155 1159 1204 1209 1356 1359 1385 1391 1428 1435 1447 1450 2902 2907 2908 2911 2940 2946 2958 2964 2973 2975", "structure_Å": "Al1 0.00 0.00 2.04; C2 1.30 1.15 3.01; H3 1.37 0.77 4.04; H4 2.31 1.03 2.58; C5 0.92 2.64 3.02; H6 1.64 3.25 3.59; H7 -0.08 2.81 3.47; H8 0.88 3.06 2.00; C9 -1.36 -1.06 3.03; H10 -1.60 -1.99 2.48; H11 -0.91 -1.37 3.98; C12 -2.65 -0.26 3.29; H13 -3.14 0.04 2.35; H14 -2.45 0.67 3.85; H15 -3.39 -0.83 3.87; I16 2.28 -2.89 2.19; Cu(s) -0.06 -0.11 -0.36; Al(s) -1.46 1.89 0.02; Cu(s) 3.03 -4.07 -0.26; Al(s) 1.56 -1.84 -0.13"}}, "notes": ["Another path has a saddle in rev-vdW-DF2, at +0.37 eV from this top.", "No barrier was sought between the gas and its adsorbed state.", "In rev-vdW-DF2, r²SCAN+rVV10, optB88-vdW the top lies below the reactants or the products, so the barrier is only the rise to the higher of those."], "doubts": ["Some of these results are doubtful; see the notes after them."], "notes_on_the_results": {"doubts": ["Al(C2H5)2I* is 0.25 eV higher in rev-vdW-DF2 in the lowest pose found with no bond past the usual limit."]}, "run_times": ["a search for a fragment's poses with the learned potential PET-MAD (88 atoms): 601 s on 16 vCPUs (AMD EPYC).", "a search for a step's saddles with the learned potential PET-MAD, 2 runs (88 atoms): 469 to 1,162 s each on 16 vCPUs (AMD EPYC, Intel Xeon).", "rev-vdW-DF2 search for a saddle and its ends in our DFT code, with the learned potential PET-MAD choosing the steps, 7 runs (88 atoms): 240 to 4,798 s each on 16 vCPUs (AMD EPYC, Intel Xeon).", "rev-vdW-DF2 relaxation of a slab in our DFT code (72 atoms): 53 s on 16 vCPUs (Intel Xeon).", "rev-vdW-DF2 single point on a slab in our DFT code, with a search for lower electronic states, 3 runs (72 to 88 atoms): 18 to 295 s each on 16 vCPUs (AMD EPYC, Intel Xeon).", "r²SCAN+rVV10 single point on a slab in our DFT code, with a search for lower electronic states, 2 runs (72 to 88 atoms): 143 to 322 s each on 16 vCPUs (AMD EPYC, Intel Xeon).", "optB88-vdW single point on a slab in our DFT code, with a search for lower electronic states, 2 runs (72 to 88 atoms): 32 to 105 s each on 16 vCPUs (Intel Xeon).", "RPBE single point on a slab in our DFT code, with a search for lower electronic states, 2 runs (72 to 88 atoms): 27 to 58 s each on 16 vCPUs (AMD EPYC, Intel Xeon).", "searches for saddles and their ends with a learned potential, and not DFT (88 atoms): 18 s on one shared H100.", "rev-vdW-DF2 force constants of an adsorbate by finite differences in our DFT code, 3 runs (88 atoms): 312 to 597 s each on 16 vCPUs (AMD EPYC, Intel Xeon)."]}